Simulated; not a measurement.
{"formula": "YAgOSe", "space_group": "P4/nmm", "property": "band gap", "method": {"name": "HSE06, without phonons or spin–orbit coupling, but for the values that name the coupling", "program": "dft", "known_error": "In our tests on 80 compounds of Cu or Ag, HSE06 missed the measured gap by 0.35 eV on average, and was usually too narrow."}, "structure": {"origin_choice": 2, "cell": {"a": 3.94, "c": 9.43}, "sites": [["Ag", "2a", 0.75, 0.25, 0], ["Y", "2c", 0.25, 0.25, 0.3845], ["O", "2b", 0.75, 0.25, 0.5], ["Se", "2c", 0.25, 0.25, 0.7909]], "relaxed_in": "r²SCAN", "starting_structure": "a calculated one from the Open Quantum Materials Database"}, "values": {"band_gap_eV": 2.01, "gap_type": "direct", "valence_top_at": "Γ", "conduction_bottom_at": "Γ", "least_direct_gap_eV": 2.01, "band_gap_with_spin_orbit_eV": 1.91}, "ground_state": {"method": "r²SCAN", "program": "dft", "energy_above_hull_meV_per_atom": 25, "band_gap_eV": 1.54, "magnetic_order": "none"}, "notes_on_the_results": {"notes": ["The gap with spin–orbit coupling is HSE06's, less the 0.10 eV that the coupling takes from the gap in r²SCAN on this structure."]}, "run_times": {"this_property": ["HSE06 single point (8 atoms, 64 k-points): 11 s on 16 vCPUs (AMD EPYC).", "r²SCAN+SOC single point with band energies (8 atoms, 64 k-points, with a search for the band edges over many further k-points): 8 s on 16 vCPUs (AMD EPYC).", "Together these used 5.1 vCPU-minutes.", "Of these, the runs added for a study of the band edges with spin–orbit coupling (methods run: r²SCAN+SOC) used 2.1 vCPU-minutes.", "A calculation may also rest on runs that weren't added for it."]}}